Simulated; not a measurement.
{"formula": "Fe5Co2", "space_group": "R-3m", "property": "magnetic moments under pressure", "method": {"name": "r²SCAN, from cells of slightly less and more volume with the shape and atoms relaxed, at 0 K", "program": "dft", "known_error": "In our tests of r²SCAN on three strongly magnetic metals, the net moment's fall with pressure was within 12% of the measured one in two of them, but three times too small in YFe₂, and in 29 crystals whose d ln m/d ln V was 1 or more, another meta-GGA found no magnetic order in half, and typically differed by a factor of two in the rest."}, "notes": ["The remaining notes are on the crystal's structure and ground state.", "r²SCAN can give a metal moments that are too large, or that the real one lacks, and can choose the wrong order."], "values": {"log_moment_slope_with_log_volume": 0.4, "hydrostatic_bulk_modulus_GPa": 196}, "structure": {"cell": {"a": 4.011, "c": 17.337}, "sites": [["Fe", "3a", 0, 0, 0], ["Fe", "6c", 0, 0, 0.1447], ["Fe", "6c", 0, 0, 0.4271], ["Co", "6c", 0, 0, 0.2857]], "relaxed_in": "r²SCAN", "starting_structure": "a calculated one from the Alexandria database"}, "ground_state": {"method": "r²SCAN", "program": "dft", "energy_above_hull_meV_per_atom": 0, "magnetic_order": "ferromagnetic"}, "notes_on_the_results": {"notes": ["With 2% less and more volume (steps of 0.02 in ln V), and the shape and atoms relaxed, in the same magnetic order, the pressure changes by +4.05 and −3.80 GPa, which is a bulk modulus of 196 GPa. Each 1% of volume changes a by 0.32% and c by 0.36%.", "The integral of the spin density's size, which is 2.77 μB per atom, changes by −0.86% when squeezed and by +0.75% when stretched, so d ln m/d ln V is 0.40. The net moment changes by −0.104 and +0.074 μB per formula unit."]}, "run_times": {"this_property": ["r²SCAN relaxation in a fixed cell, 5 runs (7 atoms, 1,323 k-points, spin-polarised): from 12 s (1 step) to 22 s (3 steps) on 16 vCPUs (AMD EPYC), summing to 74 s."]}}